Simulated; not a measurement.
{"formula": "ThFe2Al10", "space_group": "Cmcm", "property": "plasma frequency and Fermi velocity", "method": {"name": "r²SCAN", "program": "The DFT code and BoltzTraP2 26.3.1", "known_error": "In our tests on 28 metals, its plasma frequencies missed the measured ones by 13% in the median and were mostly too high, most of all in the magnets Fe and FeSn, at 1.7 and 2.6 times the measured."}, "notes": ["BoltzTraP2 interpolated the bands from 3014 irreducible k-points. The sums over the Fermi surface are at 300 K, without spin–orbit coupling. The plasma frequency is Drude's, unscreened. All electrons are taken to have one mean free path λ, which isn't calculated. Correlations that make electrons heavier are left out.", "These are the figures of the magnetic order that is given, and can change much with that order.", "The remaining notes are on the crystal's structure and ground state.", "r²SCAN can give a metal moments that are too large, or that the real one lacks, and can choose the wrong order."], "values": {"plasma_frequency_eV": 2.04, "rms_fermi_velocity_1e5_m_per_s": 3.47, "resistivity_times_mean_free_path_1e-16_ohm_m2": 44.3, "lowest_plasma_frequency_eV": 1.77, "highest_plasma_frequency_eV": 2.2, "resistivity_times_mean_free_path_along_best_axis_1e-16_ohm_m2": 36.9, "resistivity_times_mean_free_path_along_worst_axis_1e-16_ohm_m2": 57.6}, "structure": {"cell": {"a": 8.911, "b": 10.208, "c": 8.983}, "sites": [["Th", "4c", 0, 0.125, 0.25], ["Fe", "8d", 0.25, 0.25, 0], ["Al", "8e", 0.2283, 0, 0], ["Al", "8f", 0, 0.162, 0.5996], ["Al", "8f", 0, 0.3771, 0.0506], ["Al", "8g", 0.1484, 0.6291, 0.25], ["Al", "8g", 0.2303, 0.3628, 0.25]], "relaxed_in": "r²SCAN", "starting_structure": "a calculated one from the Materials Project"}, "ground_state": {"method": "r²SCAN", "program": "dft", "energy_above_hull_meV_per_atom": 0, "magnetic_order": "antiferromagnetic"}, "notes_on_the_results": {"notes": ["The plasma frequency is 2.20 eV along b, 2.13 along c and 1.77 along a, with a root mean square of 2.04. On their own k-mesh, these sums have 0.21 states per eV and atom at the Fermi level.", "The resistivity times λ is 36.9 × 10⁻¹⁶ Ω m² along c, 42.9 along b and 57.6 along a, with a harmonic mean of 44.3."]}, "run_times": {"this_property": ["r²SCAN single point with band energies, 16 runs (26 atoms, 240 k-points, spin-polarised): from 58 s (bands at 60 k-points) to 2.8 min (bands at 502 k-points) on 16 vCPUs (AMD EPYC), summing to 33 min.", "BoltzTraP2, band interpolation and Boltzmann transport, 5 runs (26 atoms, 16 bands): from 3 s (60 irreducible k-points) to 53 s (3,014 irreducible k-points) on 4 vCPUs (AMD EPYC), summing to 71 s.", "Together these used 8.8 vCPU-hours."]}}